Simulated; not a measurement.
{"material": "amorphous SiO₂/largely crystalline HfO₂ with an oxide layer of 50% Ba and 50% In, at 3.6×10¹⁴ cations/cm²", "family": "thinner and thicker dipole layers between amorphous silica and largely crystalline hafnia", "design": {"dopant": "Ba", "codopant": "In", "share": 50, "cations": 4}, "added_cations_1e14_per_cm2": {"Ba": 1.81, "In": 1.81}, "method": "Learned potentials made this structure. NEP89 quenched the two films, and PET-MAD relaxed them, and then, with every mass set to 25 u, melted the middle of the stack at 5000 K, held it at 3200 K for 4.5 ps, cooled it to 1400 K in 9 ps and then to 100 K, and relaxed it. r²SCAN at 500 eV (PAW, Γ point, dipole correction) then relaxed it for up to 12 steps, towards 0.12 eV/Å. Atoms tagged 0 stayed where the potentials put them, and those tagged 2 moved as one body. The undoped stacks' and crystalline oxides' values were calculated beforehand in the DFT code, with the same PAW files. A threshold shift is the vacuum step of a blank, which is the same stack with a layer of HfO₂, less this stack's. The blank's layer has as many cations as this one. What HSE06 adds to the blank is taken from a blank with eight. No cell was tested for whether bonds still join the silica to the hafnia.", "check_against_measurements": "At this dose the method failed its check. With La, Al and Y, mean shifts from the blank were 0.165 V off, where predicting no shift gives 0.166, though the three came out in the measured order. From the stack with no layer, which wasn't the check's zero, they were 0.05 V off. The measured values were interpolated or scaled from other doses, and the other elements and quantities are unchecked at this one. No measured shift was compared for Ba. No measured shift was compared for In.", "limits": "There is no silicon channel, gate metal or fixed charge, and the layer was put at the interface by hand. The potentials have no explicit long-range electrostatics. PET-MAD's energies favour large dipoles more than r²SCAN's do, so it probably exaggerates differences between layers. The slab's free faces can set its gap. The melt's height is fixed by an assumed volume for each oxide, which the added thickness mostly repeats.", "note": "This is one small glass. Its step scatters from glass to glass by 0.6 to 1.2 V, depending on the layer, so only the mean of many is a prediction. A state's shares are as the DFT code divides it among the atoms, and another division would give other shares.", "zero_of_the_shifts": "The blank only adds HfO₂ to HfO₂, which should shift nothing, yet its vacuum step lies 0.21 ± 0.05 V from that of the stack with no layer, for an unknown cause. So the zero of these shifts is unsure by about that much, and those from the blank were mostly more negative than the measured ones.", "threshold_shift_of_all_cells_V": {"mean": -0.468, "standard_error": 0.082, "cells": 128, "mean_from_the_stack_with_no_layer": -0.255}, "r2SCAN": {"vacuum_step_hafnia_less_silica_eV": -0.42, "slab_gap_eV": 4.103, "highest_filled_state_shares": {"O": 0.95, "Si": 0.03, "Hf": 0.0, "Ba": 0.01, "In": 0.01}, "lowest_empty_state_shares": {"O": 0.55, "Si": 0.06, "Hf": 0.23, "Ba": 0.01, "In": 0.14}, "threshold_shift_V": -1.659, "largest_force_left_eV_per_angstrom": 1.164, "dopants": {"Ba": {"effective_coordination_number": 5.85, "oxygen_bond_angstrom": 2.744, "share_of_its_oxygens_on_Si": 0.69, "share_of_its_oxygens_on_Hf": 0.31}, "In": {"effective_coordination_number": 4.36, "oxygen_bond_angstrom": 2.109, "share_of_its_oxygens_on_Si": 0.5, "share_of_its_oxygens_on_Hf": 0.62}}, "Si_O_Si_bridges": 42, "oxygens_on_one_Si": 11, "O_O_bonds": 0}, "structure_from_the_learned_potentials": {"cell_angstrom": [10.5, 10.5, 28.0], "elements": "O O O O O Si O Si O O O O Si O Si O Si O Si O O O O Si O Si Si Si O Si O O O Si O Si Si O Si Si O O Si O O Si O Si O O O O O O O Si Si O O O O Si O O O O O O Si O O Si O Hf O O O O Hf Hf O O Hf O O Hf O O Hf O Hf O O O O O Hf O Hf O O O O O O O Hf O O O Hf Hf Hf O O Hf O Hf Hf O O O Hf Hf Hf O O O O O O Hf Hf Hf O O Hf O O O O O O Hf Ba O O In O O Ba O In", "tags": "000101110101011001100000000101101110000000101101110011000101111110111101122221211211221121212222121122221221211221121212221111222112111211111212111111111", "positions_angstrom": [[1.98, 3.914, 7.964], [7.871, 2.614, 8.082], [5.545, 5.747, 6.586], [5.371, 8.448, 10.667], [4.013, 0.08, 6.006], [2.382, 2.084, 11.428], [4.377, 5.23, 10.8], [0.701, 5.667, 11.676], [9.98, 6.447, 5.204], [9.465, 2.134, 13.111], [4.756, 4.007, 8.354], [7.331, 9.62, 9.61], [0.583, 4.335, 8.694], [8.917, 9.404, 11.709], [3.972, 8.655, 11.501], [0.914, 9.46, 8.944], [7.845, 2.907, 6.467], [0.94, 2.833, 11.469], [2.244, 10.224, 9.514], [8.814, 4.104, 5.946], [8.344, 1.584, 5.632], [6.611, 7.559, 8.263], [1.002, 4.284, 5.55], [5.262, 9.753, 6.622], [1.362, 9.98, 6.43], [8.335, 0.04, 6.154], [10.143, 5.045, 6.045], [3.432, 0.429, 13.797], [5.351, 8.254, 5.998], [4.024, 4.966, 15.155], [2.142, 0.083, 14.781], [2.798, 0.661, 8.258], [10.086, 4.74, 12.443], [8.007, 10.431, 10.912], [2.981, 1.741, 12.891], [9.176, 7.733, 5.843], [5.084, 4.227, 6.784], [10.095, 8.07, 7.139], [2.203, 3.553, 6.376], [0.196, 9.522, 7.495], [6.27, 3.27, 6.216], [4.989, 9.603, 8.209], [7.315, 4.335, 11.175], [9.394, 0.018, 7.409], [8.952, 0.94, 9.991], [4.672, 3.845, 9.986], [2.123, 1.965, 6.071], [3.664, 5.643, 12.205], [4.702, 0.685, 14.756], [6.16, 3.407, 10.456], [6.756, 10.362, 6.493], [8.835, 9.25, 5.225], [3.716, 7.26, 12.274], [3.818, 9.778, 12.66], [10.26, 2.956, 8.866], [2.582, 0.539, 6.658], [6.294, 7.138, 6.716], [3.019, 8.995, 10.217], [7.734, 7.048, 6.035], [4.246, 4.866, 13.518], [8.715, 3.31, 10.776], [9.977, 3.176, 12.072], [7.502, 2.578, 16.918], [2.138, 5.173, 12.182], [1.936, 0.712, 10.712], [10.331, 5.324, 7.647], [3.492, 2.825, 10.485], [0.643, 5.243, 10.034], [8.856, 2.385, 9.358], [7.583, 5.728, 10.541], [3.7, 4.014, 5.968], [6.007, 8.794, 9.224], [5.097, 10.234, 18.931], [1.832, 7.376, 21.268], [5.33, 0.693, 22.796], [0.082, 1.007, 20.969], [5.328, 3.5, 22.734], [5.405, 5.823, 15.51], [8.833, 2.126, 21.263], [5.427, 1.728, 16.319], [6.308, 2.746, 14.749], [1.83, 0.694, 22.791], [3.438, 3.373, 18.287], [5.366, 2.774, 18.704], [5.333, 8.753, 22.742], [5.333, 7.377, 21.272], [6.806, 5.368, 17.968], [8.772, 10.054, 18.53], [3.583, 10.042, 22.367], [1.834, 7.573, 19.129], [0.083, 10.044, 22.365], [7.284, 4.105, 12.748], [3.581, 1.008, 20.976], [8.832, 5.941, 22.793], [5.327, 5.94, 22.796], [7.086, 8.785, 20.791], [1.593, 0.669, 16.682], [0.081, 6.26, 20.974], [8.687, 0.795, 16.836], [5.328, 7.699, 19.188], [1.83, 5.94, 22.789], [3.581, 6.26, 20.973], [1.828, 3.5, 22.728], [7.081, 6.261, 20.98], [3.418, 1.548, 17.136], [3.575, 3.53, 20.778], [0.079, 4.789, 22.358], [8.464, 0.337, 14.955], [0.081, 8.78, 20.788], [9.193, 4.67, 18.28], [0.103, 3.26, 18.624], [3.578, 4.79, 22.36], [5.33, 2.126, 21.267], [8.847, 2.262, 19.182], [2.696, 5.795, 15.534], [7.083, 10.043, 22.372], [4.152, 3.625, 16.098], [1.83, 2.125, 21.26], [6.854, 9.3, 18.638], [1.835, 8.751, 22.737], [8.83, 3.502, 22.732], [0.076, 3.531, 20.775], [2.08, 6.362, 17.383], [5.338, 6.656, 17.43], [10.495, 8.803, 18.5], [3.632, 7.878, 17.14], [7.08, 3.534, 20.781], [7.082, 1.011, 20.982], [8.833, 8.752, 22.745], [6.677, 0.225, 17.065], [1.82, 10.039, 18.345], [7.08, 4.791, 22.364], [7.309, 3.547, 18.617], [3.558, 9.074, 18.778], [8.917, 7.557, 19.133], [8.836, 0.694, 22.793], [8.623, 6.39, 17.389], [1.869, 2.333, 19.17], [0.072, 1.99, 16.995], [7.038, 7.867, 17.192], [10.445, 9.888, 16.649], [3.59, 8.784, 20.786], [0.128, 7.18, 17.156], [8.833, 7.38, 21.273], [9.179, 7.464, 9.934], [3.878, 5.401, 18.146], [6.938, 0.741, 11.783], [7.076, 4.686, 14.691], [1.545, 4.492, 17.866], [0.34, 7.182, 11.881], [10.132, 8.935, 13.884], [8.445, 5.897, 15.493], [7.509, 1.567, 13.548]]}, "structure_after_r2SCAN": {"cell_angstrom": [10.5, 10.5, 28.0], "elements": "O O O O O Si O Si O O O O Si O Si O Si O Si O O O O Si O Si Si Si O Si O O O Si O Si Si O Si Si O O Si O O Si O Si O O O O O O O Si Si O O O O Si O O O O O O Si O O Si O Hf O O O O Hf Hf O O Hf O O Hf O O Hf O Hf O O O O O Hf O Hf O O O O O O O Hf O O O Hf Hf Hf O O Hf O Hf Hf O O O Hf Hf Hf O O O O O O Hf Hf Hf O O Hf O O O O O O Hf Ba O O In O O Ba O In", "tags": "000101110101011001100000000101101110000000101101110011000101111110111101122221211211221121212222121122221221211221121212221111222112111211111212111111111", "positions_angstrom": [[1.98, 3.914, 7.964], [7.871, 2.614, 8.082], [5.545, 5.747, 6.586], [5.465, 8.462, 10.624], [4.013, 0.08, 6.006], [2.303, 2.125, 11.435], [4.255, 5.364, 10.54], [0.792, 5.77, 11.577], [9.98, 6.447, 5.204], [9.031, 2.804, 13.383], [4.756, 4.007, 8.354], [7.41, 9.627, 9.44], [0.583, 4.335, 8.694], [8.896, 9.341, 11.611], [4.045, 8.666, 11.397], [0.914, 9.46, 8.944], [7.845, 2.907, 6.467], [0.799, 2.74, 11.698], [2.233, 10.247, 9.513], [8.814, 4.104, 5.946], [8.344, 1.584, 5.632], [6.611, 7.559, 8.263], [1.002, 4.284, 5.55], [5.262, 9.753, 6.622], [1.362, 9.98, 6.43], [8.335, 0.04, 6.154], [10.143, 5.045, 6.045], [3.659, 0.46, 13.614], [5.351, 8.254, 5.998], [4.351, 5.024, 14.738], [2.429, 0.111, 14.617], [2.798, 0.661, 8.258], [10.075, 4.944, 12.276], [8.056, 10.383, 10.773], [3.123, 1.788, 12.785], [9.176, 7.733, 5.843], [5.084, 4.227, 6.784], [10.095, 8.07, 7.139], [2.203, 3.553, 6.376], [0.196, 9.522, 7.495], [6.27, 3.27, 6.216], [4.989, 9.603, 8.209], [7.24, 4.469, 10.899], [9.394, 0.018, 7.409], [9.035, 0.944, 9.967], [4.566, 3.881, 9.955], [2.123, 1.965, 6.071], [3.69, 5.69, 12.024], [5.015, 0.655, 14.476], [6.005, 3.417, 10.55], [6.756, 10.362, 6.493], [8.835, 9.25, 5.225], [3.744, 7.295, 12.176], [3.96, 9.824, 12.488], [10.26, 2.956, 8.866], [2.582, 0.539, 6.658], [6.294, 7.138, 6.716], [3.072, 9.028, 10.142], [7.734, 7.048, 6.035], [4.419, 4.788, 13.133], [8.636, 3.298, 10.789], [9.847, 3.36, 12.11], [7.829, 2.946, 16.285], [2.165, 5.201, 12.157], [1.888, 0.751, 10.692], [10.331, 5.324, 7.647], [3.308, 2.945, 10.433], [0.73, 5.25, 9.992], [8.857, 2.396, 9.361], [7.645, 5.468, 9.743], [3.7, 4.014, 5.968], [6.05, 8.811, 9.172], [5.371, 10.405, 18.366], [2.099, 7.507, 20.699], [5.597, 0.824, 22.227], [0.349, 1.137, 20.4], [5.596, 3.631, 22.164], [5.77, 5.789, 15.064], [9.1, 2.257, 20.694], [5.624, 1.884, 15.977], [6.351, 2.783, 14.27], [2.097, 0.824, 22.222], [3.692, 3.593, 17.812], [5.655, 2.932, 18.133], [5.6, 8.884, 22.173], [5.6, 7.508, 20.703], [7.073, 5.594, 17.508], [9.049, 10.226, 18.081], [3.85, 10.173, 21.798], [2.109, 7.705, 18.572], [0.351, 10.175, 21.796], [7.226, 5.012, 12.394], [3.848, 1.138, 20.406], [9.099, 6.072, 22.224], [5.594, 6.07, 22.226], [7.353, 8.916, 20.221], [1.849, 0.889, 16.365], [0.349, 6.39, 20.404], [9.027, 0.997, 16.429], [5.602, 7.866, 18.619], [2.097, 6.071, 22.22], [3.848, 6.391, 20.404], [2.095, 3.631, 22.159], [7.348, 6.392, 20.411], [3.684, 1.671, 16.738], [3.842, 3.661, 20.209], [0.346, 4.92, 21.789], [8.721, 0.28, 14.627], [0.348, 8.911, 20.218], [9.45, 4.878, 17.84], [0.36, 3.474, 18.079], [3.845, 4.921, 21.79], [5.598, 2.257, 20.697], [9.1, 2.408, 18.574], [3.057, 5.945, 15.048], [7.35, 10.174, 21.802], [4.343, 3.729, 15.735], [2.098, 2.256, 20.691], [7.144, 9.459, 18.114], [2.102, 8.882, 22.168], [9.098, 3.633, 22.163], [0.344, 3.662, 20.206], [2.359, 6.544, 16.832], [5.605, 6.84, 16.83], [10.778, 8.957, 17.998], [3.908, 8.058, 16.574], [7.347, 3.665, 20.211], [7.349, 1.142, 20.413], [9.1, 8.883, 22.176], [7.03, 0.535, 16.674], [2.074, 10.194, 17.966], [7.347, 4.922, 21.795], [7.576, 3.753, 18.065], [3.85, 9.232, 18.223], [9.175, 7.727, 18.59], [9.104, 0.825, 22.224], [8.868, 6.55, 16.898], [2.094, 2.479, 18.597], [0.316, 2.236, 16.445], [7.309, 8.066, 16.613], [10.702, 10.108, 16.255], [3.858, 8.915, 20.217], [0.393, 7.377, 16.586], [9.1, 7.51, 20.704], [9.165, 7.398, 9.84], [4.153, 5.605, 17.637], [6.918, 0.688, 11.554], [7.593, 4.47, 14.383], [1.818, 4.686, 17.356], [0.502, 7.304, 11.687], [10.057, 8.606, 13.855], [8.822, 5.981, 15.023], [7.424, 1.276, 13.399]]}, "run_times": ["melt and quench of 2 cells with the learned potential PET-MAD, 64 runs (153 atoms): 2,117 to 4,718 s each on 4 vCPUs (AMD EPYC, Intel Xeon).", "r²SCAN relaxation, 128 runs (153 atoms): 93 to 873 s each on 16 vCPUs (AMD EPYC, Intel Xeon).", "HSE06 single point, 4 runs (153 atoms): 339 to 853 s each on 16 vCPUs (AMD EPYC, Intel Xeon)."]}